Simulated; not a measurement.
{"formula": "(H5O2)(BF4)", "space_group": "P2_1/c", "property": "band gap", "method": {"name": "HSE06, without phonons or spin–orbit coupling, but for the values that name the coupling", "program": "dft", "known_error": "In our tests on crystals of molecules or rare-gas atoms, HSE06's gap was 2 to 4.6 eV narrower than our G₀W₀'s and 3.8 narrower than one measured band gap, though 0.3 above one edge of absorption."}, "notes": ["Coordinates of k are in the reciprocal axes of the conventional cell."], "values": {"band_gap_eV": 9.19, "gap_type": "indirect", "valence_top_at": "zone-boundary point k = (0.5, 0, 0)", "conduction_bottom_at": "Γ", "least_direct_gap_eV": 9.22, "least_direct_gap_at": "Γ", "band_gap_with_spin_orbit_eV": 9.19}, "structure": {"cell": {"a": 6.48, "b": 9.4, "c": 6.905, "beta": 95.41}, "sites": [["H", "4e", 0.0918, 0.2492, 0.4534], ["H", "4e", 0.1905, 0.0825, 0.0778], ["H", "4e", 0.2094, 0.5394, 0.7663], ["H", "4e", 0.2837, 0.5893, 0.5664], ["H", "4e", 0.3347, 0.241, -0.0075], ["B", "4e", 0.2999, 0.6127, 0.151], ["O", "4e", 0.1776, 0.5343, 0.6241], ["O", "4e", 0.2047, 0.2138, 0.0425], ["F", "4e", 0.1114, 0.6674, 0.2028], ["F", "4e", 0.2616, 0.5157, 0.9972], ["F", "4e", 0.4055, 0.5457, 0.3094], ["F", "4e", 0.4193, 0.7271, 0.0882]], "relaxed_in": "r²SCAN+rVV10", "starting_structure": "a measured one from the Crystallography Open Database"}, "ground_state": {"method": "r²SCAN+rVV10", "program": "dft", "energy_above_hull_meV_per_atom": 0, "band_gap_eV": 7.72, "magnetic_order": "none"}, "notes_on_the_results": {"notes": ["Spin–orbit coupling doesn't change the gap in r²SCAN on this structure, and so is taken not to change HSE06's.", "The remaining notes are on the crystal's structure and ground state.", "Its volume ends 7% smaller than in the measured structure from which it began. The calculation leaves out thermal and zero-point expansion."]}, "run_times": {"this_property": ["HSE06 single point with band energies (48 atoms, 12 k-points, bands at 6 k-points): 18 s on 16 vCPUs (AMD EPYC).", "r²SCAN single point (48 atoms, 24 k-points): 14 s on 4 vCPUs (AMD EPYC).", "r²SCAN single point (48 atoms, 96 k-points): 14 s on 16 vCPUs (AMD EPYC).", "r²SCAN single point with band energies, 2 runs (48 atoms, 24 k-points): 10 s (bands at 20 k-points) and 15 s (bands at 80 k-points) on 16 vCPUs (AMD EPYC).", "r²SCAN+SOC single point with band energies (48 atoms, 24 k-points, with a search for the band edges over many further k-points): 21 s on 16 vCPUs (AMD EPYC).", "Together these used 22 vCPU-minutes.", "Of these, the runs added for a study of the band edges with spin–orbit coupling (methods run: r²SCAN, r²SCAN+SOC) used 17 vCPU-minutes.", "A calculation may also rest on runs that weren't added for it."]}}